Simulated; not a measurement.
{"formula": "Ba7CaIr2O12", "space_group": "R32", "property": "band gap and magnetic moments under pressure", "method": {"name": "r²SCAN, from cells of slightly less and more volume with the shape and atoms relaxed, at 0 K", "program": "dft", "known_error": "In our tests of r²SCAN on nine mostly stiff crystals without moments, the gap's dE/d ln V was on average 1.0 eV from the measured one and its dE/dP 7 meV per GPa, though a soft crystal's error per GPa can be many times that, and those tests say nothing of a magnet's slopes."}, "notes": ["The remaining notes are on the crystal's structure and ground state.", "The ground state's two gaps alone don't show whether spin–orbit coupling has inverted the bands.", "The magnetic orders were compared without spin–orbit coupling, which is strong on Ir, and can change which is lowest.", "r²SCAN can choose the wrong magnetic order, or give one to a crystal that really has none."], "caution": "Some of these results are doubtful; see the notes after them.", "structure": {"cell": {"a": 10.262, "c": 12.195}, "sites": [["Ba", "3a", 0, 0, 0], ["Ba", "9d", 0.3645, 0, 0], ["Ba", "9e", 0.6385, 0, 0.5], ["Ca", "3b", 0, 0, 0.5], ["Ir", "6c", 0, 0, 0.2583], ["O", "18f", 0.0202, 0.1739, 0.1599], ["O", "18f", 0.0192, 0.8495, 0.6406]], "relaxed_in": "r²SCAN", "starting_structure": "a guess, made by putting other elements into another crystal's structure, and relaxing or resizing it with learned potentials"}, "values": {"gap_slope_with_pressure_meV_per_GPa": -9.8, "gap_slope_with_log_volume_eV": 0.94, "least_direct_gap_slope_with_log_volume_eV": 0.94, "log_moment_slope_with_log_volume": 0.09, "hydrostatic_bulk_modulus_GPa": 95.6}, "ground_state": {"method": "r²SCAN", "program": "dft", "energy_above_hull_meV_per_atom": 8, "band_gap_eV": 0.14, "band_gap_with_spin_orbit_eV": 0.09, "magnetic_order": "ferromagnetic", "kind_of_order_is_decided_in_this_method": false}, "notes_on_the_results": {"notes": ["With 1% less and more volume (steps of 0.01 in ln V), and the shape and atoms relaxed, in the same magnetic order, the pressure changes by +0.98 and −0.93 GPa, which is a bulk modulus of 95.6 GPa. Each 1% of volume changes a by 0.36% and c by 0.27%.", "The r²SCAN gap changes by −9 meV when squeezed and by +9 meV when stretched, so dE/d ln V is 0.94 eV and dE/dP is −9.8 meV per GPa.", "The gap stays direct, so the least direct gap has nearly the same slope.", "The integral of the spin density's size, which is 0.10 μB per atom, changes by −0.09% when squeezed and by +0.09% when stretched, so d ln m/d ln V is 0.09. The net moment doesn't change.", "A slope of under 1 eV in the volume is within the method's error, so even its sign is unsure.", "Spin–orbit coupling may invert the bands, and these values, which leave it out, could then be far off.", "The remaining notes are on the crystal's structure and ground state.", "The magnetic order is undecided, since the lowest states are too close to rank with confidence.", "The gap depends on the order: in r²SCAN and on the same k-points, another state, with opposed spins and no net moment, has a gap that is 0.19 eV wider.", "A distortion to a lower symmetry strains the crystal by up to 0.6% and shifts atoms by up to 0.04 Å, which is averaged out in the structure that is given.", "Without a U, the gap in r²SCAN of a compound with moments on an open d shell can be several times too narrow."]}, "run_times": {"this_property": ["r²SCAN relaxation in a fixed cell, 7 runs (22 atoms, 108 k-points, spin-polarised): from 62 s (1 step) to 2.8 min (5 steps) on 16 vCPUs (AMD EPYC), summing to 13 min.", "r²SCAN single point with band energies, 2 runs (22 atoms, 108 k-points, bands at 113 k-points, spin-polarised): 83 s to 1.7 min each on 16 vCPUs (AMD EPYC).", "Together these used 4.3 vCPU-hours."]}}